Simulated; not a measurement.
{"formula": "Au2Zn3", "space_group": "Fdd2", "property": "orbital make-up of the electronic states", "method": {"name": "r²SCAN, with Löwdin's projections of the states", "program": "our DFT code", "known_error": "In our tests on 61 crystals, our DFT code and VASP agreed within 0.05 eV on a centre and 1 point on a share nine times in ten, but another choice of orbitals often changes a share by 10 to 60% of itself, and typically moves a centre by 0.1 eV, or by 0.3 for an early metal's d and 0.7 for a metal's p."}, "notes": ["Our DFT code projects the states on free atoms' orbitals, made orthogonal by Löwdin's method, and our own script averages over energy, so counts and shares are approximate.", "A shell's centre is the mean energy of the middle 80% of its filled states, over all its element's atoms, and its marks are the means around their 10% and 90% points. Its count includes its share of the bonds, so a formally empty shell has one too.", "In our tests against measurement (in arXiv:1505.05245 and arXiv:2007.11150), r²SCAN put the d states of Zn and Cd 1.6 to 3.2 eV too high.", "Energies are from the Fermi level, and states are counted down to −12 eV, or −17 for Zn 3d. A shell may have gaps between its marks, so its centre is a mean and needn't be a level. Weight in a distant band can pull a mark far out, and the centre too.", "Densities of states are of both spins, and are converged to about 5%, except beside narrow peaks and in dips. Those at the Fermi level are averaged over about 0.1 eV, so beside a steep edge they take in its tail.", "These states are calculated without spin–orbit coupling, which would split Au 5d."], "caution": "Some of these results are doubtful; see the notes after them.", "values": {"filled_shells": {"Au 5d": {"electrons_per_atom": 9.8, "centre_eV": -5.51, "lower_mark_eV": -7.5, "upper_mark_eV": -4.1}, "Zn 3d": {"electrons_per_atom": 10.0, "centre_eV": -8.2, "lower_mark_eV": -8.7, "upper_mark_eV": -7.3}}, "states_at_the_fermi_level_per_eV_per_atom": 0.22, "mean_states_per_eV_per_atom_in_ranges_from_the_fermi_level": {"−1.5 to 0 eV": 0.19, "−0.3 to 0 eV": 0.2, "0 to 0.3 eV": 0.26, "0 to 1.5 eV": 0.29}, "shares_at_the_fermi_level_percent": {"Au 5d": 11, "Zn 3d": 1, "the rest": 88}, "states_at_the_fermi_level_per_eV_per_atom_of_its_element": {"Au 5d": 0.059, "Zn 3d": 0.005}}, "structure": {"cell": {"a": 9.281, "b": 13.237, "c": 5.007}, "sites": [["Au", "16b", 0.0327, 0.1963, 0], ["Zn", "8a", 0, 0, 0.0716], ["Zn", "16b", 0.0448, 0.0994, 0.5335]], "relaxed_in": "r²SCAN", "starting_structure": "a calculated one from the Alexandria database"}, "ground_state": {"method": "r²SCAN", "program": "our DFT code", "energy_above_hull_meV_per_atom": 36, "magnetic_order": "none"}, "repeats": [{"of": "the analysis of the shells", "report": ["Our own script projected VASP's r²SCAN states of our DFT code's structure on free atoms' orbitals, made orthogonal by Löwdin's method, so counts and shares are approximate.", "Filled states per atom, of the shells that this analysis covers, with their centre, and in brackets their mean energies around the 10% and the 90% mark: Au 5d, 9.8 electrons at −5.52 eV (−7.55 to −4.10); Zn 3d, 10.0 electrons at −8.20 eV (−8.73 to −7.28).", "Energies are from the Fermi level, and states are counted down to −12 eV, or −17 for Zn 3d. A shell may have gaps between its marks, and a little weight in a distant band can pull either one far out."]}, {"of": "the analysis of the Fermi level", "report": ["Our own script projected VASP's r²SCAN states of our DFT code's structure on free atoms' orbitals, made orthogonal by Löwdin's method, so counts and shares are approximate.", "States at the Fermi level, per eV and per atom of each element: Au 5d 0.056 and Zn 3d 0.005. So the states there are 10% Au 5d, 1% Zn 3d and 88% in other orbitals.", "All the states, of both spins, per eV and atom: 0.217 at the Fermi level. Below it they average 0.199 over 0.3 eV and 0.190 over 1.5 eV, and above it 0.265 and 0.290.", "Within 1.5 eV of the Fermi level, and averaged over about 0.1 eV, that density is highest (0.33) at +1.45 eV. It is lowest (0.14) at −0.55 eV."]}], "notes_on_the_results": {"notes": ["Within 1.5 eV of the Fermi level the density of states, per eV and atom and averaged over about 0.1 eV, is highest (0.33) at +1.45 eV. Within 1.5 eV of the Fermi level it is lowest (0.14) at −0.50 eV.", "The rest of the states lies in shells that aren't named, such as most elements' outer s, or in no orbital, as between the atoms. At the Fermi level it is so large that the named shells are a poor description. Most metals' empty p shells aren't projected on, so their neighbours' counts and shares take in part of that weight.", "The remaining notes are on the crystal's structure and ground state.", "Another structure of this formula, one from Alexandria in space group Cmcm, lies 36 meV per atom below the crystal."]}, "run_times": {"this_property": ["Our DFT code, r²SCAN single point with density of states (10 atoms, 9×9×9 k-mesh, 16×16×16 k-mesh for the density of states): 2.0 min on 16 vCPUs (Intel Xeon)."]}}